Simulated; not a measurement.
{"formula": "Sr2RhC2", "space_group": "P-3m1", "property": "magnetic ground state among collinear orders", "method": {"name": "r²SCAN", "program": "dft", "known_error": "On metals with no moment on V to Ni or in an f shell in our tests, it told rightly whether a magnet has a net moment or is an antiferromagnet in 4 of 7, gave moments to 7 of 18 that have no magnetic order, and made weak magnets' moments several times too large. Its competing phases and elements may have used one too. Put on one zero, their energies agreed within 0.13 meV per atom in nine of ten, but about one magnetic run in fifty ended in another state."}, "notes": ["The polarisation is averaged over about 0.1 eV.", "This is the lowest state found from two collinear starts."], "caution": "Some of these results are doubtful; see the notes after them.", "structure": {"cell": {"a": 4.766, "c": 5.327}, "sites": [["Sr", "2d", "1/3", "2/3", 0.259], ["Rh", "1a", 0, 0, 0], ["C", "2c", 0, 0, 0.3778]], "relaxed_in": "r²SCAN", "starting_structure": "a calculated one, made by putting other elements into a structure from the Materials Project or the Crystallography Open Database and relaxing it with the learned potential PET-OMat"}, "values": {"magnetic_order": "ferromagnetic", "kind_of_order_is_decided_in_this_method": false, "net_moment_μB_per_formula_unit": 0.15, "magnetisation_T": 0.017, "spin_polarisation_at_fermi_level_percent": 18}, "ground_state": {"method": "r²SCAN", "program": "dft", "energy_above_hull_meV_per_atom": 0}, "notes_on_the_results": {"notes": ["The magnetic order is undecided, since no order with opposed spins was tried. The values are for parallel spins. The moment lies between the atoms. DFT often gives a metal weak moments that the real one lacks, so this one's may not be real."]}}